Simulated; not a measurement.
{"formula": "Cs4RbAu2H", "space_group": "C2/m", "property": "Mössbauer parameters", "of": {"nucleus": "197Au"}, "method": {"name": "r²SCAN", "program": "dft", "known_error": "Those of linear gold(I) were 11 to 38% too small, and those of square-planar gold(III) up to 1.9 mm/s off, most of all where the measured one is near zero."}, "notes": ["Spin–orbit coupling is left out, which can move the gradients at and beside Au. In our tests it moved some heavy elements' by next to nothing, and Bi's in Bi₂Se₃ by over half.", "The line was fitted to shifts from −1.47 to +2.45 mm/s, so one outside that range may be further off."], "structure": {"cell": {"a": 16.209, "b": 4.67, "c": 12.526, "beta": 121.79}, "sites": [["Cs", "4i", 0.106, 0, 0.4307], ["Cs", "4i", 0.3174, 0, 0.2252], ["Rb", "2a", 0, 0, 0], ["Au", "4i", 0.3352, 0, 0.7393], ["H", "2d", 0, 0.5, 0.5]], "relaxed_in": "r²SCAN", "starting_structure": "a calculated one from the Alexandria database"}, "values": {"sites": {"Au": {"isomer_shift_mm_per_s": null, "quadrupole_splitting_mm_per_s": -0.54, "Vzz_1e21_V_per_m2": -5.08, "asymmetry": 0.11, "Vzz_axis": "towards a neighbouring Cs"}}}, "ground_state": {"method": "r²SCAN", "program": "dft", "energy_above_hull_meV_per_atom": 49, "magnetic_order": "none"}, "notes_on_the_results": {"notes": ["The parameters are for atoms at rest. Velocities are for the γ ray of 77.3 keV. The splitting has the sign of eQVzz, for the ground level's tabulated quadrupole moment Q of +547 mb (Stone, IAEA, INDC(NDS)-0833, 2021).", "At Au the isomer shift comes out as +8.01 mm/s.", "By Löwdin's projections in the DFT code, Au's d orbitals hold 9.84 electrons, and dxy + dx²−y² − (dxz + dyz)/2 − dz² is −0.01, with z along the axis of Vzz. These counts move charge from anions to cations, so they compare only between sites with like neighbours, and to about 0.03 electron. A positive imbalance makes Vzz more positive, but uneven p orbitals, which aren't counted, often outweigh it.", "The isomer shift is against a source in Pt, from the density at the nucleus by a straight line that is fitted to the measured shifts of 12 sites. It misses those by nearly a fifth of their range, so the shift isn't given as a value."]}, "run_times": {"this_property": ["r²SCAN single point with electric field gradients (8 atoms, 1,080 k-points): 18 s on 16 vCPUs (AMD EPYC).", "r²SCAN single point with electric field gradients on a coarser k-mesh as a check (8 atoms, 480 k-points): 92 s on 4 vCPUs (Intel Xeon).", "r²SCAN single point (8 atoms, 240 k-points): 11 s on 16 vCPUs (Intel Xeon).", "Together these used 14 vCPU-minutes."]}}